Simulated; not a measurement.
{"subject": "Segregation of Ag to the coincidence interface of Cu(111) with Ti(0001)", "series": ["Guests at the coincidence interface of Cu(111) with Ti(0001), in which the guest changes", "Ag at the interfaces of Cu (fcc), in which the other material or the faces that meet changes"], "method": "Plane-wave PAW r²SCAN, at a cutoff of 450 eV, with no spin–orbit coupling, zero-point energy or entropy. The periodic cell has 120 sites and one guest for every 0.66 nm² of the interface, 8.8 Å from its images. Its size is fixed, and its second interface, whose atoms are held, is 14.7 Å away across the Cu. The learned potential PET-MAD proposed forms at the interface from 19 starts. r²SCAN relaxed 5 of those forms, mostly the likeliest to be lowest. The perfect crystal, in a cell of 108 sites, was searched likewise. The starts had the guest both on sites and in holes, and an atom that it replaces goes to the perfect crystal. A guest beside a vacancy wasn't tried, and a large one may lie lower there. Nor was it tried on the sites of the Ti or inside that, where it may lie lower. Relaxations ran to 0.015 eV/Å, looser than the program's default, on 6 k-points with a Gaussian smearing of 0.25 eV. Each energy is a single point on 35 k-points, at a smearing of 0.15 eV, with a search for lower electronic states, extrapolated to no smearing. In those the program solves a few k-points and interpolates to the rest, which isn't its default, and the search's trials take a coarser mesh. The other cells' meshes are about as dense. The other methods are such single points on r²SCAN's lowest structures, scaled to their own volume of Cu: PBEsol (360 eV, lengths × 0.9964) and RPBE (360 eV, lengths × 1.0269). Neighbours are an element's atoms up to 1.25 times as far as its nearest. A Bader charge is left out where the program warned that the basins are ill-defined. A segregation energy is a form's energy less that of the guest's lowest form in the perfect crystal, so a negative one means that the interface binds it. Whether the guest would dissolve or precipitate isn't tested.", "known_errors": "In our tests on 6 cases at interfaces, twice the area moved the lowest segregation energy by 0.04 eV on average (8% of the mean size, and at most 0.11 eV), and the change in the work of separation by 0.07 eV on average (8% of the mean size, and at most 0.18 eV). Harder searches on other potentials found a form over 0.05 eV lower, in the bulk or at the interface, in none of 20 random cases, and on the faces in 4 of 20. None of those tests had a compound wire or SiO2. ", "lab_check": "Too few measurements could be compared to pass or fail our segregation energies at interfaces. Against the only one, a loosely measured enthalpy at Al's interface with Al₂O₃, r²SCAN bound the guest too weakly, by 57% of the measured size.", "clean_interface": {"method": "r²SCAN", "surface_cells_of_wire_and_partner": [4, 3], "angle_between_their_shortest_lattice_vectors_deg": 30.0, "wire_strain_percent": 0, "partner_principal_strains_percent": [-0.6, -0.6], "wire_thickness_A": 14.7, "partner_thickness_A": 9.2, "wire_atoms_in_a_full_layer": 12, "wire_atoms_added_at_the_interface": 0, "wires_outer_layers": [{"atoms": 12, "spacing_from_the_partners_first_layer_A": 2.27}], "pairs_across_the_interface": {"Cu-Ti": {"shortest_A": 2.49, "within_3.5_A": {"pairs_per_nm2": 54.2, "mean_A": 2.88}}}, "work_of_separation_J_m2": 3.37, "work_of_parting_one_layer_within_the_wire_J_m2": 2.93, "found_by": "learned potentials' searches over translations and the number of the wire's atoms, with the lowest forms relaxed in r²SCAN. The orientation and termination were chosen, and the interface was kept sharp."}, "in_the_perfect_crystal": [{"form": "in place of Cu", "r²SCAN": {"site_without_the_guest": {"neighbours": "12 Cu at a mean 2.53 Å", "Voronoi_volume_A3": 11.4}, "guest_to_neighbours_A": {"Cu": [2.59, 2.59, 2.59, 2.59, 2.59, 2.59, 2.59, 2.59, 2.59, 2.59, 2.59, 2.59]}, "guest_Voronoi_volume_A3": 12.3, "largest_move_of_the_host_A": 0.06, "guest_Bader_charge_e": -0.17, "guest_Hirshfeld_moment_muB": 0.0}, "PBEsol": {"guest_Hirshfeld_moment_muB": 0.0}, "RPBE": {"guest_Hirshfeld_moment_muB": 0.0}}], "at_the_interface": [{"form": "in place of Cu, 1.1 Å from the plane (the roomiest site)", "such_places_per_nm2": 13.55, "r²SCAN": {"site_without_the_guest": {"neighbours": "9 Cu at a mean 2.54 Å and 1 Ti at a mean 2.49 Å", "Voronoi_volume_A3": 12.5}, "guest_to_neighbours_A": {"Cu": [2.5, 2.59, 2.6, 2.6, 2.61, 2.61, 2.64, 2.67, 2.69], "Ti": [2.58, 3.08, 3.1]}, "guest_Voronoi_volume_A3": 13.5, "largest_move_of_the_host_A": 0.14, "guest_Hirshfeld_moment_muB": 0.0, "segregation_energy_eV": -0.07}, "PBEsol": {"guest_Hirshfeld_moment_muB": 0.0}, "RPBE": {"guest_Hirshfeld_moment_muB": 0.0}}, {"form": "in place of Cu, 3.2 Å from the plane (the tightest site)", "such_places_per_nm2": 13.55, "r²SCAN": {"site_without_the_guest": {"neighbours": "12 Cu at a mean 2.54 Å", "Voronoi_volume_A3": 11.5}, "guest_to_neighbours_A": {"Cu": [2.57, 2.58, 2.58, 2.58, 2.59, 2.6, 2.6, 2.6, 2.61, 2.62, 2.65, 2.66]}, "guest_Voronoi_volume_A3": 12.5, "largest_move_of_the_host_A": 0.13, "guest_Hirshfeld_moment_muB": 0.0, "segregation_energy_eV": -0.04}}, {"form": "in place of Cu, 3.2 Å from the plane", "such_places_per_nm2": 4.52, "r²SCAN": {"site_without_the_guest": {"neighbours": "12 Cu at a mean 2.53 Å", "Voronoi_volume_A3": 11.5}, "guest_to_neighbours_A": {"Cu": [2.57, 2.57, 2.57, 2.6, 2.6, 2.6, 2.61, 2.61, 2.61, 2.61, 2.62, 2.62]}, "guest_Voronoi_volume_A3": 12.4, "largest_move_of_the_host_A": 0.11, "guest_Bader_charge_e": -0.19, "guest_Hirshfeld_moment_muB": 0.0, "segregation_energy_eV": -0.01}}, {"form": "in place of Cu, 1.1 Å from the plane", "such_places_per_nm2": 4.52, "r²SCAN": {"site_without_the_guest": {"neighbours": "9 Cu at a mean 2.55 Å and 3 Ti at a mean 2.75 Å", "Voronoi_volume_A3": 12.3}, "guest_to_neighbours_A": {"Cu": [2.51, 2.52, 2.52, 2.66, 2.66, 2.66, 2.66, 2.66, 2.67], "Ti": [2.81, 2.82, 2.82]}, "guest_Voronoi_volume_A3": 13.3, "largest_move_of_the_host_A": 0.11, "guest_Hirshfeld_moment_muB": 0.0, "segregation_energy_eV": 0.0}}, {"form": "near a site of Cu, whose atom it has pushed into a hole, 1.0 Å from the plane", "such_places_per_nm2": 13.55, "r²SCAN": {"site_without_the_guest": {"neighbours": "9 Cu at a mean 2.54 Å and 1 Ti at a mean 2.49 Å", "Voronoi_volume_A3": 12.5}, "guest_off_that_site_A": 0.9, "guest_to_neighbours_A": {"Cu": [2.42, 2.44, 2.46, 2.49, 2.52, 2.59, 2.64, 2.79, 3.0], "Ti": [2.71, 2.81, 3.32, 3.37]}, "guest_Voronoi_volume_A3": 13.1, "largest_move_of_the_host_but_for_the_pushed_atom_A": 0.97, "guest_Hirshfeld_moment_muB": 0.0, "segregation_energy_eV": 1.51}}], "lowest_form": {"segregation_energy_eV": {"r²SCAN": -0.07, "PBEsol": -0.11, "RPBE": -0.1}, "agreement": "The methods agree on the sign. In r²SCAN, PBEsol and RPBE the interface binds the guest. They span 0.04 eV, or 36% of the largest."}, "cohesion": {"method": "The cell is parted between its two materials by 13 Å of vacuum, with a dipole correction, and relaxed. The change in the work of separation is the guest's energy on the faces less that in its lowest form at the interface (Rice and Wang's measure), so a positive one strengthens it and a negative one embrittles it. This is ideal brittle parting, with no plasticity, and it matters only as far as the guest gathers there. r²SCAN relaxed 4 of the potential's forms on the faces. The two materials stay joined at the cell's second interface.", "lab_check": "This sort missed its lab check, of the sign of a guest's effect on adhesion. With the guest in the lowest form that counted on either face, r²SCAN (in some cases r²SCAN+rVV10) had the right sign in 12 of 13 cases where it lowers a measured adhesion, and in 6 of 11 where it raises one (3 of 11 before we found values on oxides' faces unsound, and stopped counting them). With the guest kept on the wire's face those were 9 of 13 and 9 of 11. Most of the measurements are loose, and a bare face can be far more reactive than a real one.", "doubts": ["Some of these results are doubtful; see the notes after them."], "with_the_guest_on_the_face_of_the_wire": {"form": "in place of Cu, 0.3 Å beyond the outermost plane of the face of Cu", "r²SCAN": {"site_without_the_guest": {"neighbours": "9 Cu at a mean 2.52 Å"}, "guest_off_that_site_A": 0.33, "guest_to_neighbours_A": {"Cu": [2.6, 2.6, 2.6, 2.6, 2.6, 2.6, 2.75, 2.75, 2.75]}, "largest_move_of_the_host_A": 0.07, "guest_Bader_charge_e": -0.13, "guest_Hirshfeld_moment_muB": 0.0, "change_in_work_function_eV": -0.02, "segregation_energy_eV": -0.58}, "PBEsol": {"guest_Hirshfeld_moment_muB": 0.0}, "RPBE": {"guest_Hirshfeld_moment_muB": 0.0}, "change_in_work_of_separation_eV_per_guest": {"r²SCAN": -0.51, "PBEsol": -0.43, "RPBE": -0.4}, "at_this_coverage": {"r²SCAN": {"J_m2": -0.12, "percent_of_the_clean_work": -3.6}}, "agreement": "The methods agree on the sign. In r²SCAN, PBEsol and RPBE it lowers the work of separation of the interface. They span 0.11 eV, or 22% of the largest."}, "with_the_guest_on_the_face_of_the_other_material": {"form": "added, 2.1 Å beyond the outermost plane of the face of Ti", "r²SCAN": {"guest_to_neighbours_A": {"Ti": [2.72, 2.74, 2.78]}, "largest_move_of_the_host_A": 0.08, "guest_Hirshfeld_moment_muB": 0.18, "change_in_work_function_eV": -0.16, "segregation_energy_eV": -0.55}, "PBEsol": {"guest_Hirshfeld_moment_muB": 0.0}, "RPBE": {"guest_Hirshfeld_moment_muB": 0.12}, "change_in_work_of_separation_eV_per_guest": {"r²SCAN": -0.48, "PBEsol": -0.59, "RPBE": -0.75}, "at_this_coverage": {"r²SCAN": {"J_m2": -0.12, "percent_of_the_clean_work": -3.4}}, "agreement": "The methods agree on the sign. In r²SCAN, PBEsol and RPBE it lowers the work of this parting, which isn't the easiest. They span 0.27 eV, or 36% of the largest."}, "notes_on_the_results": {"doubts": ["In r²SCAN, PBEsol and RPBE, on the faces, the cell without the guest is magnetic, and the guest can change its moments.", "The clean Cu parts more easily within itself, so this isn't where the joint would break, and its own atoms may also gain by staying on the other face."]}}, "structure": {"about": "The lowest form at the interface, relaxed in r²SCAN, in Å, from the guest outwards. The interface is normal to z.", "cell": [[7.585, 4.379, 0.0], [-7.585, 4.379, 0.0], [0.0, 0.0, 23.902]], "atoms": "Ag 0.00 0.00 0.00; Cu 1.24 -2.17 0.02; Ti -0.55 0.92 2.34; Cu 2.58 0.20 -0.05; Cu -0.08 -1.40 -2.19; Cu -1.47 -2.15 -0.06; Cu 1.13 2.36 -0.09; Cu -2.60 0.21 -0.09; Cu 1.22 0.85 -2.18; Cu -1.34 2.31 0.03; Cu -1.33 0.85 -2.18; Ti 2.01 -0.68 2.24; Ti -0.45 -2.10 2.24; Cu 2.44 -1.34 -2.14; Cu -2.61 -1.34 -2.15; Cu -0.09 3.03 -2.16; Ti 2.07 2.27 2.22; Ti -3.04 -0.67 2.22; Cu 3.64 -2.08 -0.08; Cu -0.03 -4.20 -0.08; Cu 1.21 -3.55 -2.16; Cu -1.34 -3.55 -2.16; Ti -0.54 3.73 2.23; Ti -2.99 2.30 2.23; Cu -3.87 -2.06 0.01; Cu 3.75 0.85 -2.15; Cu 1.19 -0.62 -4.22; Cu -1.34 -0.62 -4.22; Cu -0.07 1.57 -4.23; Cu -3.87 0.84 -2.17; Ti 1.20 0.83 4.47; Ti -1.36 -0.64 4.47; Cu 5.05 0.01 -0.07; Cu -5.07 0.03 -0.07; Cu -0.07 -2.83 -4.23; Ti 1.18 -2.09 4.50; Ti 4.53 0.87 2.23; Cu 2.47 1.57 -4.23; Cu -2.60 1.57 -4.23; Ti -1.37 2.33 4.53; Cu 4.98 -1.37 -2.15; Cu 2.45 -2.81 -4.22; Cu 3.72 -0.62 -4.20; Cu -2.59 -2.81 -4.22; Cu -5.12 -1.37 -2.16; Cu -3.86 -0.62 -4.22; Ti 3.70 -0.62 4.46; Ti -1.35 -3.54 4.46; Ti -3.85 0.83 4.45; Ti -5.57 0.85 2.24; Cu -0.08 0.10 -6.28; Ti -3.88 -2.07 4.49; Cu 1.19 -2.08 -6.28; Cu 2.46 0.10 -6.28; Cu -1.34 -2.08 -6.28; Cu 1.19 2.30 -6.28; Cu -2.60 0.11 -6.28; Cu -1.34 2.29 -6.28; Ti -0.51 0.85 6.89; Ti 2.02 -0.63 6.89; Ti -0.49 -2.08 6.89; Ti 2.03 2.29 6.88; Ti -3.03 -0.63 6.88; Cu 6.24 -0.63 -4.22; Cu 3.72 -2.08 -6.28; Cu -0.07 -4.28 -6.28; Cu -3.86 -2.08 -6.28; Cu -6.39 -0.63 -4.21; Ti -6.42 -0.65 4.44; Ti -0.50 3.75 6.88; Ti -3.03 2.30 6.88; Cu 4.98 0.11 -6.27; Cu -5.13 0.11 -6.28; Ti 4.55 0.84 6.87; Cu 1.19 0.84 -8.33; Cu -0.08 -1.35 -8.35; Cu -1.34 0.83 -8.35; Cu 2.45 -1.35 -8.34; Cu -2.60 -1.35 -8.34; Cu -0.08 3.03 -8.35; Ti -5.56 0.84 6.88; Cu 1.19 -3.55 -8.34; Cu -1.34 -3.54 -8.32; Cu 3.71 0.83 -8.34; Cu -3.87 0.84 -8.32; Ti 1.18 0.84 9.11; Ti -1.35 -0.62 9.11; Ti 1.18 -2.08 9.12; Ti -1.35 2.30 9.12; Cu 4.98 -1.35 -8.34; Ti 3.71 -0.62 9.11; Ti -1.35 -3.54 9.11; Cu -5.14 -1.35 -8.34; Ti -3.88 0.84 9.11; Ti -3.88 -2.08 9.12; Cu 1.18 -0.60 -10.39; Cu -0.06 1.56 -10.39; Cu -1.34 -0.62 -10.43; Cu -0.10 -2.82 -10.39; Cu 2.43 1.56 -10.39; Cu -2.63 1.56 -10.39; Cu 2.46 -2.82 -10.39; Cu -2.59 -2.82 -10.39; Cu 3.71 -0.62 -10.43; Cu -3.87 -0.60 -10.39; Ti -6.40 -0.62 9.11; Cu -0.08 0.10 11.35; Cu 2.44 0.11 11.35; Cu -1.35 -2.08 11.35; Cu 1.17 2.29 11.35; Cu -2.61 0.11 11.35; Cu 1.18 -2.08 11.56; Cu -1.35 2.30 11.56; Cu 3.70 -2.08 11.35; Cu -0.08 -4.26 11.35; Cu 6.24 -0.60 -10.39; Cu -6.40 -0.62 -10.43; Cu -3.88 -2.08 11.56; Cu 4.98 0.10 11.35; Cu -5.13 0.10 11.35"}, "run_times": ["relaxations with the learned potential PET-MAD, which propose the guest's sites, 3 runs (108 to 120 atoms): 132 to 196 s each on 16 vCPUs (AMD EPYC).", "r²SCAN relaxation, 12 runs (108 to 121 atoms): 87 to 1,460 s each on 8 vCPUs (AMD EPYC, Intel Xeon).", "r²SCAN single point, with a search for lower electronic states, in the DFT code, 7 runs (108 to 121 atoms): 354 to 1,780 s each on 16 vCPUs (AMD EPYC, Intel Xeon).", "r²SCAN single point, with a search for lower electronic states, in the DFT code, 2 runs (108 to 120 atoms): 40 to 118 s each on one H200.", "PBEsol stresses of the perfect crystal, for its lattice, in the DFT code (1 atoms): 4 s on 16 vCPUs (AMD EPYC).", "PBEsol single point, with a search for lower electronic states, in the DFT code, 2 runs (108 atoms): 292 to 319 s each on 8 vCPUs (AMD EPYC).", "RPBE stresses of the perfect crystal, for its lattice, in the DFT code (1 atoms): 5 s on 16 vCPUs (AMD EPYC).", "RPBE single point, with a search for lower electronic states, in the DFT code, 2 runs (108 atoms): 348 to 466 s each on 8 vCPUs (AMD EPYC).", "PBEsol single point, with a search for lower electronic states, in the DFT code (120 atoms): 1,201 s on 16 vCPUs (Intel Xeon).", "PBEsol single point, with a search for lower electronic states, in the DFT code, 2 runs (120 atoms): 21 to 31 s each on one H200.", "RPBE single point, with a search for lower electronic states, in the DFT code (120 atoms): 411 s on 16 vCPUs (AMD EPYC).", "RPBE single point, with a search for lower electronic states, in the DFT code, 2 runs (120 atoms): 23 to 26 s each on one H200.", "r²SCAN relaxation (120 atoms): 27 s on one H200.", "r²SCAN relaxation, 4 runs (120 to 121 atoms): 1,228 to 3,952 s each on 16 vCPUs (AMD EPYC, Intel Xeon).", "r²SCAN relaxation (120 atoms): 27 s on one H100.", "r²SCAN single point, with a search for lower electronic states, in the DFT code, 2 runs (120 to 121 atoms): 67 to 69 s each on one H100.", "PBEsol single point, with a search for lower electronic states, in the DFT code, 2 runs (120 to 121 atoms): 35 to 73 s each on one H100.", "RPBE single point, with a search for lower electronic states, in the DFT code, 2 runs (120 to 121 atoms): 28 to 60 s each on one H100."]}